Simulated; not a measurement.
{"formula": "NaEuCr2O8", "space_group": "I-4m2", "property": "Mössbauer parameters", "of": {"nucleus": "151Eu"}, "method": {"name": "r²SCAN", "program": "dft", "known_error": "In our tests its isomer shifts missed 26 measured ones by 1.3 mm/s on average, of a range of 14."}, "notes": ["The parameters are for atoms at rest. Velocities are for the γ ray of 21.54 keV. The coupling is eQVzz, for the ground level's tabulated quadrupole moment Q of +903 mb (Stone, IAEA, INDC(NDS)-0833, 2021).", "The isomer shift is against EuF₃, from the density at the nucleus by a straight line that is fitted to the measured shifts of 26 sites. It spreads the shifts of Eu(II) about half as widely again as they are measured. For Eu(III) it has held only in oxides and a fluoride. Beside Cl and Br, r²SCAN left that ion partly divalent, and its shift 4 mm/s too low. We haven't compared this nucleus's calculated couplings with measured ones.", "Spin–orbit coupling is left out, which can move the gradients at and beside Eu. In our tests it moved some heavy elements' by next to nothing, and Bi's in Bi₂Se₃ by over half.", "The gradients are those of the magnetic state, whose order, uneven filling of the orbitals or slight distortion can give a site a gradient or an asymmetry that the structure's symmetry forbids.", "The remaining notes are on the crystal's structure and ground state.", "r²SCAN puts Eu's filled 4f levels too high, which narrows the gap of a compound of divalent Eu or closes it, and its volume can be 5% too small. It also binds trivalent Eu too weakly, by about 0.6 eV for each Eu atom beyond its usual error, in our test against measurement.", "Beside the open 4f shell of trivalent Ce, Eu or Yb, the gap in r²SCAN usually opens at the 4f levels, and was 4 to 8 times too narrow in our tests on five oxides.", "r²SCAN can choose the wrong magnetic order, or give one to a crystal that really has none."], "caution": "The crystal's structure or ground state is in some doubt; see the notes after the results.", "structure": {"cell": {"a": 7.232, "c": 6.256}, "sites": [["Na", "2a", 0, 0, 0], ["Eu", "2c", 0, 0.5, 0.25], ["Cr", "2b", 0, 0, 0.5], ["Cr", "2d", 0, 0.5, 0.75], ["O", "8i", 0.183, 0, 0.6543], ["O", "8i", 0.3232, 0, 0.0859]], "relaxed_in": "r²SCAN", "starting_structure": "a guess, made by putting other elements into another crystal's structure, and relaxing or resizing it with learned potentials"}, "values": {"sites": {"Eu": {"isomer_shift_mm_per_s": 0.8, "quadrupole_coupling_mm_per_s": null}}}, "ground_state": {"method": "r²SCAN", "program": "dft", "energy_above_hull_meV_per_atom": 0, "magnetic_order": "antiferromagnetic", "kind_of_order_is_decided_in_this_method": false}, "notes_on_the_results": {"notes": ["At Eu the calculation gives a quadrupole coupling eQVzz of +7.51 mm/s, from Vzz = +5.98 along c and η = 0.50, with Vzz in 10²¹ V/m².", "No quadrupole coupling is given as a value, since the f shell isn't half full, and this calculation can't be relied on for which of its orbitals are filled.", "No hyperfine field is given, since in our tests at Eu and Gd its contact part was 3 to 8 times the whole measured field.", "The remaining notes are on the crystal's structure and ground state.", "Its Eu has a moment of about 6 μB, which marks it as trivalent, or nearly so. The real trivalent ion has no moment in its ground state, since its orbital moment, which is left out here, cancels its spin. r²SCAN also puts its one empty majority-spin 4f level at or just above the Fermi level, which closes any real gap or makes it far too narrow.", "The magnetic order is undecided, since the states that were compared may fill their orbitals differently.", "A distortion to a lower symmetry shifts atoms by up to 0.05 Å, which is averaged out in the structure that is given."]}, "run_times": {"this_property": ["r²SCAN single point with electric field gradients (24 atoms, 120 k-points, spin-polarised): 2.4 min on 16 vCPUs (AMD EPYC)."]}}